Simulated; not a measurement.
{"formula": "Ti4NbCo", "space_group": "C2/m", "property": "orbital make-up of the electronic states", "method": {"name": "r²SCAN, with Löwdin's projections of the states", "program": "our DFT code", "known_error": "In our tests on 61 crystals, our DFT code and VASP agreed within 0.05 eV on a centre and 1 point on a share nine times in ten, but another choice of orbitals often changes a share by 10 to 60% of itself, and typically moves a centre by 0.1 eV, or by 0.3 for an early metal's d and 0.7 for a metal's p."}, "notes": ["Our DFT code projects the states on free atoms' orbitals, made orthogonal by Löwdin's method, and our own script averages over energy, so counts and shares are approximate.", "A shell's centre is the mean energy of the middle 80% of its filled states, over all its element's atoms, and its marks are the means around their 10% and 90% points. Its count includes its share of the bonds, so a formally empty shell has one too.", "Energies are from the Fermi level, and states are counted down to −12 eV, or −17 for Ti 3d and Nb 4d. A shell may have gaps between its marks, so its centre is a mean and needn't be a level. Weight in a distant band can pull a mark far out, and the centre too.", "Densities of states are of both spins, and are converged to about 5%, except beside narrow peaks and in dips. Those at the Fermi level are averaged over about 0.1 eV, so beside a steep edge they take in its tail.", "The rest of the states lies in shells that aren't named, such as most elements' outer s, or in no orbital, as between the atoms. Most metals' empty p shells aren't projected on, so their neighbours' counts and shares take in part of that weight.", "The remaining notes are on the crystal's structure and ground state.", "r²SCAN puts the magnetic metals Cr, Fe and Co too low in energy beside many of their compounds, so one that has been made can seem unstable, most of all where that element is among its competing phases.", "r²SCAN can give a metal moments that are too large, or that the real one lacks, and can choose the wrong order."], "caution": "The crystal's structure or ground state is in some doubt; see the notes after the results.", "values": {"filled_shells": {"Ti 3d": {"electrons_per_atom": 2.9, "centre_eV": -1.47, "lower_mark_eV": -3.1, "upper_mark_eV": -0.3}, "Nb 4d": {"electrons_per_atom": 4.5, "centre_eV": -1.74, "lower_mark_eV": -3.3, "upper_mark_eV": -0.4}, "Co 3d": {"electrons_per_atom": 7.8, "centre_eV": -2.46, "lower_mark_eV": -3.5, "upper_mark_eV": -1.3}}, "states_at_the_fermi_level_per_eV_per_atom": 1.09, "mean_states_per_eV_per_atom_in_ranges_from_the_fermi_level": {"−1.5 to 0 eV": 1.12, "−0.3 to 0 eV": 1.08, "0 to 0.3 eV": 1.24, "0 to 1.5 eV": 1.23}, "shares_at_the_fermi_level_percent": {"Ti 3d": 67, "Nb 4d": 14, "Co 3d": 5, "the rest": 14}, "states_at_the_fermi_level_per_eV_per_atom_of_its_element": {"Ti 3d": 1.1, "Nb 4d": 0.91, "Co 3d": 0.33}}, "structure": {"cell": {"a": 9.483, "b": 4.365, "c": 5.623, "beta": 124.59}, "sites": [["Ti", "4i", 0.3098, 0, 0.6722], ["Ti", "4i", 0.3482, 0, 0.1943], ["Nb", "2a", 0, 0, 0], ["Co", "2c", 0, 0, 0.5]], "relaxed_in": "r²SCAN", "starting_structure": "a calculated one from the Alexandria database"}, "ground_state": {"method": "r²SCAN", "program": "our DFT code", "energy_above_hull_meV_per_atom": 92, "magnetic_order": "ferromagnetic", "kind_of_order_is_decided_in_this_method": false}, "notes_on_the_results": {"notes": ["Within 1.5 eV of the Fermi level the density of states, per eV and atom and averaged over about 0.1 eV, is highest (1.56) at +1.35 eV. Within 1.5 eV of the Fermi level it is lowest (0.95) at −0.80 eV.", "The remaining notes are on the crystal's structure and ground state.", "The magnetic order is undecided, since the lowest states are too close to rank with confidence."]}, "run_times": {"this_property": ["Our DFT code, r²SCAN single point with density of states (6 atoms, 10×10×10 k-mesh, 19×19×19 k-mesh for the density of states, spin-polarised): 2.8 min on 16 vCPUs (Intel Xeon)."]}}